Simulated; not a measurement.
{"formula": "BaLaScO4", "space_group": "I4mm", "property": "large polarons", "method": {"name": "r²SCAN, by Fröhlich's model and Feynman's solution of it, from the band masses, the Born charges and the vibrations at Γ", "program": "dft", "known_error": "In our tests on six simple semiconductors and halides, the electrons' coupling lay within 20% of the value that follows from measurements in five (listed by Devreese, arXiv:cond-mat/0004497) and was half of it in CuCl (whose measured phonon we took from memory), and holes, edges of d or f bands and compounds of Pb, Bi or Po weren't tested."}, "notes": ["The remaining notes are on the crystal's structure and ground state.", "The gap in r²SCAN is typically 20 to 30% too narrow, by our tests."], "caution": "Some of these results are doubtful; see the notes after them.", "values": {"electron_frohlich_coupling": null, "electron_polaron_binding_meV": null, "electron_polaron_mass_m_e": null, "hole_frohlich_coupling": null, "hole_polaron_binding_meV": null, "hole_polaron_mass_m_e": null, "mean_longitudinal_polar_phonon_meV": null}, "structure": {"cell": {"a": 4.08, "c": 12.904}, "sites": [["Ba", "2a", 0, 0, 0], ["La", "2a", 0, 0, 0.2857], ["Sc", "2a", 0, 0, 0.6454], ["O", "2a", 0, 0, 0.4697], ["O", "2a", 0, 0, 0.8097], ["O", "4b", 0, 0.5, 0.1585]], "relaxed_in": "r²SCAN", "starting_structure": "a calculated one from the Alexandria database"}, "ground_state": {"method": "r²SCAN", "program": "dft", "energy_above_hull_meV_per_atom": 47, "magnetic_order": "none"}, "notes_on_the_results": {"notes": ["A vibration at Γ is imaginary, at 67i cm⁻¹, so the crystal would distort. That vibration's kinetic energy is 56% O and 38% La. The model can't be solved with that vibration. ε∞, which doesn't depend on the vibrations, is 4.46."]}, "run_times": {"this_property": ["r²SCAN DFPT Γ-point phonons, permittivity and Born charges with their ground state (7 atoms, 100 k-points, further k-points of its own for the field's response): 51 s on 4 vCPUs (Intel Xeon).", "r²SCAN single point with band energies, 3 runs (7 atoms, 100 k-points): from 6 s (bands at 1 k-point) to 14 s (bands at 98 k-points) on 4 vCPUs (Intel Xeon), summing to 30 s.", "Together these used 5.4 vCPU-minutes."]}}